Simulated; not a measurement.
{"formula": "MoFe4Ni15", "space_group": "P4/mmm", "property": "magnetic ground state among collinear orders", "method": {"name": "r²SCAN", "program": "dft", "known_error": "On metals of V to Ni other than oxides and halides in our tests, it told rightly whether a magnet has a net moment or is an antiferromagnet in 82 of 96, made strong magnets' net moments 14% too large on average, and gave moments to 13 of 22 that have no magnetic order. Its competing phases and elements may have used any of our builds. Put on one zero, their energies agreed within 0.13 meV per atom in nine of ten, but about one magnetic run in fifty ended in another state."}, "notes": ["The moments are spins alone, and a site's is that within a sphere whose radius is about 0.4 of its atom's shortest bond.", "A label such as Fe1 counts that element's sites, in the structure's order.", "Moments that are too large can reverse the polarisation's sign, as they do in iron.", "r²SCAN puts the magnetic metals Cr, Fe and Co too low in energy beside many of their compounds, so one that has been made can seem unstable, most of all where that element is among its competing phases.", "In our tests r²SCAN made most magnetic metals' net moments too large, a few by over half. A weak moment can be several times too large, and even a large one may not be real."], "caution": "Some of these results are doubtful; see the notes after them.", "structure": {"cell": {"a": 3.53, "c": 17.675}, "sites": [["Mo", "1a", 0, 0, 0], ["Fe", "2g", 0, 0, 0.2048], ["Fe", "2g", 0, 0, 0.4013], ["Ni", "1c", 0.5, 0.5, 0], ["Ni", "2e", 0, 0.5, 0.5], ["Ni", "2h", 0.5, 0.5, 0.2024], ["Ni", "2h", 0.5, 0.5, 0.4009], ["Ni", "4i", 0, 0.5, 0.103], ["Ni", "4i", 0, 0.5, 0.3021]], "relaxed_in": "r²SCAN", "starting_structure": "a calculated one from the Alexandria database"}, "values": {"magnetic_order": "ferromagnetic", "kind_of_order_is_decided_in_this_method": false, "net_moment_μB_per_formula_unit": 21.9, "magnetisation_T": 1.16, "site_moments_μB": {"Mo": 0.31, "Fe1": 3.24, "Fe2": 3.21, "Ni1": 0.08, "Ni2": 0.81, "Ni3": 0.79, "Ni4": 0.77, "Ni5": 0.45, "Ni6": 0.8}, "spin_polarisation_at_fermi_level_percent": -41, "list_of_orders": [{"order": "parallel spins", "energy_meV_per_magnetic_atom": 0}, {"order": "spins opposed in none of the Fe1–Fe2 pairs at 3.47 Å, none of the Fe2–Fe2 pairs at 3.49 Å, none of the Fe1–Fe1 pairs at 3.53 Å and all at 7.24 Å", "energy_meV_per_magnetic_atom": 0.4}, {"order": "spins opposed in half of the Fe1–Fe2 pairs at 3.47 Å, none of the Fe2–Fe2 pairs at 3.49 Å, none of the Fe1–Fe1 pairs at 3.53 Å and all at 7.24 Å", "energy_meV_per_magnetic_atom": 27}, {"order": "spins opposed in all of the Fe1–Fe2 pairs at 3.47 Å, none of the Fe2–Fe2 pairs at 3.49 Å, none of the Fe1–Fe1 pairs at 3.53 Å and none at 7.24 Å", "energy_meV_per_magnetic_atom": 54}]}, "ground_state": {"method": "r²SCAN", "program": "dft", "energy_above_hull_meV_per_atom": 27}, "notes_on_the_results": {"notes": ["By their coarse meshes of k-points, the list's energies can be several meV off.", "The polarisation is averaged over about 0.1 eV, and is negative since it favours the minority spin.", "The magnetic order is undecided, since the lowest states are too close to rank with confidence. One of them has opposed spins and no net moment, and the values are for another.", "This is the lowest state found from 29 collinear starts. The list's distances and energies, per magnetic atom, are from rougher runs with fewer k-points, on the structure relaxed from parallel spins. With the full k-points, and relaxed only where that promised a gain, the best other state lies 0.7 meV per magnetic atom higher. The list leaves out further states, from +30 up. The atoms that count as magnetic here are all of the Fe and 2/3 of the Ni."]}}